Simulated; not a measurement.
{"formula": "Y2Co2Ge3", "space_group": "Cmcm", "property": "band gap", "method": {"name": "HSE06, without phonons or spin–orbit coupling", "program": "dft", "known_error": "In our tests HSE06 closed several narrow gaps, of up to 0.3 eV, and an optical one of 0.75 eV. A zero can also be false where the real crystal has a lower symmetry."}, "notes": ["The remaining notes are on the crystal's structure and ground state.", "r²SCAN puts the magnetic metals Cr, Fe and Co too low in energy beside many of their compounds, so one that has been made can seem unstable, most of all where that element is among its competing phases.", "r²SCAN can give a metal moments that are too large, or that the real one lacks, and can choose the wrong order."], "caution": "The crystal's structure or ground state is in some doubt; see the notes after the results.", "structure": {"cell": {"a": 4.19, "b": 17.742, "c": 6.697}, "sites": [["Y", "4c", 0, 0.0503, 0.25], ["Y", "4c", 0, 0.8422, 0.25], ["Co", "8f", 0, 0.3056, 0.5712], ["Ge", "4c", 0, 0.2247, 0.25], ["Ge", "8f", 0, 0.4335, 0.0615]], "relaxed_in": "r²SCAN", "starting_structure": "a calculated one from the Alexandria database"}, "values": {"band_gap_eV": 0.0}, "ground_state": {"method": "r²SCAN", "program": "dft", "energy_above_hull_meV_per_atom": 53, "band_gap_eV": 0.0, "magnetic_order": "antiferromagnetic"}, "notes_on_the_results": {"notes": ["The valence and conduction bands overlap, by at least 0.26 eV.", "The remaining notes are on the crystal's structure and ground state.", "In its magnetic order, a distortion shifts atoms by up to 0.02 Å, which is averaged out in the structure that is given."]}, "run_times": {"this_property": ["HSE06 single point with band energies (28 atoms, 36 k-points, bands at 14 k-points, spin-polarised): 4.2 min on 32 vCPUs (Intel Xeon).", "HSE06 single point (28 atoms, 36 k-points, spin-polarised): 1.9 min on 32 vCPUs (Intel Xeon).", "Together these used 3.3 vCPU-hours."]}}